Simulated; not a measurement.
{"material": "amorphous SiO₂/largely crystalline HfO₂ with an oxide layer of 75% Mo and 25% V", "family": "dipole layers between amorphous silica and largely crystalline hafnia", "design": {"dopant": "V", "codopant": "Mo", "share": 75}, "added_cations_1e14_per_cm2": {"Mo": 5.44, "V": 1.81}, "method": "Learned potentials made this structure. NEP89 quenched the two films, and PET-MAD relaxed them, and then, with every mass set to 25 u, melted the middle of the stack at 5000 K, held it at 3200 K for 4.5 ps, cooled it to 1400 K in 9 ps and then to 100 K, and relaxed it. r²SCAN at 500 eV (PAW, Γ point, dipole correction) then relaxed it for up to 12 steps, towards 0.12 eV/Å. Atoms tagged 0 stayed where the potentials put them, and those tagged 2 moved as one body. The undoped stacks' and crystalline oxides' values were calculated beforehand in the DFT code, with the same PAW files. A threshold shift is the vacuum step of a blank, which is the same stack with a layer of HfO₂, less this stack's.", "check_against_measurements": "This method missed its check: for six elements, differences between mean shifts were 0.32 V off, where 0.25 was allowed and predicting no change gives 0.44. That supports a large change's direction, and not its size. The other quantities are unchecked. No measured shift was compared for Mo. No measured shift was compared for V.", "limits": "There is no silicon channel, gate metal or fixed charge, and the layer was put at the interface by hand. The potentials have no explicit long-range electrostatics. PET-MAD's energies favour large dipoles more than r²SCAN's do, so it probably exaggerates differences between layers. The slab's free faces can set its gap. The melt's height is fixed by an assumed volume for each oxide, which the added thickness mostly repeats.", "note": "This is one small glass. Its step scatters from glass to glass by 0.6 to 1.2 V, depending on the layer, so only the mean of many is a prediction. A state's shares are as the DFT code divides it among the atoms, and another division would give other shares.", "zero_of_the_shifts": "The blank only adds HfO₂ to HfO₂, which should shift nothing, yet its vacuum step lies 0.26 ± 0.05 V from that of the stack with no layer, for an unknown cause. So the zero of these shifts is unsure by about that much, and those from the blank were mostly more negative than the measured ones. This layer's mean shift is negative from the blank and positive from the stack with no layer, so the calculation doesn't show which way it moves a threshold.", "threshold_shift_of_all_cells_V": {"mean": -0.216, "standard_error": 0.086, "cells": 121, "mean_from_the_stack_with_no_layer": 0.033}, "r2SCAN": {"vacuum_step_hafnia_less_silica_eV": -1.386, "slab_gap_eV": 1.771, "highest_filled_state_shares": {"Si": 0.0, "O": 0.95, "Hf": 0.05, "V": 0.0, "Mo": 0.0}, "lowest_empty_state_shares": {"Si": 0.02, "O": 0.36, "Hf": 0.0, "V": 0.11, "Mo": 0.51}, "threshold_shift_V": -1.015, "largest_force_left_eV_per_angstrom": 0.085, "dopants": {"Mo": {"effective_coordination_number": 4.28, "oxygen_bond_angstrom": 1.807, "share_of_its_oxygens_on_Si": 0.35, "share_of_its_oxygens_on_Hf": 0.38}, "V": {"effective_coordination_number": 4.09, "oxygen_bond_angstrom": 1.737, "share_of_its_oxygens_on_Si": 0.22, "share_of_its_oxygens_on_Hf": 0.56}}, "Si_O_Si_bridges": 42, "oxygens_on_one_Si": 13, "O_O_bonds": 0}, "structure_from_the_learned_potentials": {"cell_angstrom": [10.5, 10.5, 31.0], "elements": "Si O O O O O Si Si Si O O Si O O O O Si O Si O O Si Si O O O Si O O Si O O Si Si O Si O Si O O Si Si Si O O O O O Si O O O O O O O O O Si O O O Si O Si O Si O O O Si O Hf Hf Hf O O O O O O O O O O O O Hf Hf Hf O O Hf Hf Hf O Hf Hf O Hf Hf O O O O O Hf O O O Hf Hf O Hf O O O Hf O Hf O O O O O O O O Hf O O O O O O Hf Hf Hf O Hf O O O O V Mo O O Mo O O O O O O Mo O Mo Mo O V O O O O O O O O Mo O O O O O", "tags": "1110001011101001010110000001010001111000110010010101001010110110100101012222112221122111111211222121212111221111211122122111122222122121222111221111111111111111111111111111111", "positions_angstrom": [[10.471, 8.595, 13.235], [7.298, 6.105, 12.605], [4.553, 9.1, 12.896], [1.648, 9.165, 5.859], [3.771, 7.743, 5.481], [7.476, 1.032, 6.122], [4.0, 2.057, 12.744], [8.667, 5.42, 8.536], [6.586, 4.638, 12.4], [3.209, 0.758, 12.266], [1.154, 7.653, 12.737], [5.131, 8.196, 6.268], [1.046, 6.698, 10.477], [7.151, 5.95, 8.416], [3.136, 3.356, 7.425], [7.492, 3.452, 13.032], [9.757, 3.975, 6.513], [3.997, 4.938, 20.27], [4.71, 3.02, 7.397], [4.48, 2.783, 11.406], [1.538, 4.306, 9.618], [0.182, 9.459, 6.475], [2.316, 7.725, 6.178], [6.136, 0.165, 8.145], [9.752, 8.157, 6.138], [8.655, 4.036, 7.702], [6.038, 0.501, 6.585], [2.49, 9.08, 11.274], [9.465, 2.635, 5.708], [0.439, 5.225, 10.422], [4.958, 1.707, 6.459], [1.26, 6.576, 5.758], [10.224, 6.617, 6.323], [3.822, 9.871, 11.665], [5.244, 1.584, 13.68], [5.708, 2.905, 10.389], [3.815, 5.238, 15.463], [5.891, 5.716, 7.427], [1.317, 1.88, 8.726], [0.708, 3.971, 7.23], [6.344, 0.159, 9.778], [2.225, 7.431, 11.374], [0.189, 0.71, 8.885], [9.818, 6.382, 7.894], [8.514, 1.051, 12.361], [0.458, 9.828, 8.051], [9.933, 0.17, 5.76], [6.677, 1.63, 10.42], [9.016, 1.282, 6.476], [9.248, 5.322, 14.24], [6.062, 6.858, 6.253], [10.21, 0.566, 10.397], [9.345, 1.273, 8.096], [4.539, 5.926, 8.318], [3.498, 7.243, 10.182], [2.402, 7.455, 7.788], [9.641, 9.216, 11.993], [9.585, 5.311, 5.585], [4.977, 8.856, 14.417], [0.298, 4.6, 11.943], [4.741, 8.423, 7.839], [9.917, 2.757, 13.851], [8.969, 10.447, 11.246], [5.104, 2.772, 8.941], [8.436, 2.206, 13.46], [5.697, 9.625, 5.762], [1.774, 3.389, 8.295], [0.489, 9.698, 14.329], [5.662, 4.224, 6.827], [4.963, 10.126, 10.504], [3.788, 7.325, 8.595], [7.714, 9.921, 10.317], [4.388, 4.475, 25.079], [7.888, 9.727, 25.097], [6.137, 1.81, 23.982], [7.888, 0.695, 23.705], [6.166, 7.265, 21.841], [4.838, 10.199, 15.365], [6.139, 8.433, 25.466], [4.389, 3.222, 23.494], [7.891, 8.477, 23.512], [6.022, 0.83, 17.148], [4.45, 7.423, 19.933], [6.135, 5.622, 25.512], [6.134, 0.376, 25.518], [0.468, 1.125, 16.81], [6.142, 4.546, 21.577], [0.761, 9.69, 16.263], [4.341, 8.842, 21.337], [2.61, 6.408, 19.971], [3.066, 3.158, 13.513], [4.388, 0.694, 23.697], [4.271, 10.19, 17.559], [6.105, 6.005, 20.159], [4.387, 9.729, 25.094], [0.887, 0.696, 23.698], [0.887, 4.476, 25.084], [9.612, 6.002, 20.299], [4.39, 8.474, 23.51], [4.491, 3.282, 21.286], [7.886, 4.474, 25.082], [8.005, 10.017, 19.898], [2.638, 0.379, 25.515], [8.071, 1.907, 19.974], [7.894, 4.831, 19.854], [9.597, 4.493, 21.678], [2.639, 7.065, 23.991], [9.634, 3.183, 25.457], [0.265, 10.494, 19.839], [2.603, 7.323, 21.819], [6.259, 0.827, 20.165], [0.93, 8.875, 21.382], [9.641, 8.435, 25.468], [7.794, 8.576, 21.404], [9.751, 1.954, 21.777], [2.521, 9.486, 16.967], [7.888, 5.95, 23.699], [9.637, 1.813, 23.986], [5.014, 2.29, 19.7], [9.639, 7.066, 23.992], [2.639, 5.623, 25.512], [2.628, 9.849, 21.36], [6.215, 2.001, 21.881], [9.59, 7.338, 21.848], [2.635, 2.508, 21.782], [2.639, 3.183, 25.45], [0.883, 3.223, 23.5], [9.639, 0.378, 25.519], [2.638, 1.812, 23.98], [7.887, 3.223, 23.497], [9.817, 8.976, 17.596], [9.637, 5.623, 25.512], [0.889, 5.948, 23.698], [9.99, 5.901, 18.245], [0.888, 8.473, 23.51], [7.877, 3.435, 21.336], [0.888, 9.73, 25.093], [6.138, 7.065, 23.99], [6.136, 3.181, 25.451], [0.833, 3.316, 21.359], [1.48, 4.957, 14.315], [1.154, 5.062, 20.426], [4.389, 5.948, 23.693], [2.638, 8.435, 25.464], [9.372, 0.526, 20.543], [1.515, 2.235, 17.802], [6.115, 9.85, 21.618], [0.852, 7.595, 19.853], [4.463, 6.672, 16.881], [7.736, 1.57, 14.835], [6.497, 5.912, 15.136], [6.443, 4.289, 10.819], [7.837, 7.259, 19.885], [4.754, 10.057, 19.476], [8.312, 7.021, 16.228], [3.362, 5.001, 13.784], [9.357, 5.162, 9.987], [5.992, 1.499, 15.449], [7.611, 6.894, 14.278], [5.063, 8.277, 17.361], [10.482, 4.441, 13.631], [0.814, 2.555, 19.434], [9.515, 9.877, 21.865], [2.971, 6.55, 17.8], [5.138, 4.74, 13.149], [0.657, 7.406, 16.035], [1.619, 3.712, 17.002], [4.239, 7.591, 15.075], [9.232, 7.809, 13.971], [9.801, 7.247, 17.108], [3.129, 1.478, 17.774], [6.598, 8.436, 14.269], [5.476, 3.031, 15.845], [5.576, 5.771, 17.896], [3.032, 6.206, 12.475]]}, "structure_after_r2SCAN": {"cell_angstrom": [10.5, 10.5, 31.0], "elements": "Si O O O O O Si Si Si O O Si O O O O Si O Si O O Si Si O O O Si O O Si O O Si Si O Si O Si O O Si Si Si O O O O O Si O O O O O O O O O Si O O O Si O Si O Si O O O Si O Hf Hf Hf O O O O O O O O O O O O Hf Hf Hf O O Hf Hf Hf O Hf Hf O Hf Hf O O O O O Hf O O O Hf Hf O Hf O O O Hf O Hf O O O O O O O O Hf O O O O O O Hf Hf Hf O Hf O O O O V Mo O O Mo O O O O O O Mo O Mo Mo O V O O O O O O O O Mo O O O O O", "tags": "1110001011101001010110000001010001111000110010010101001010110110100101012222112221122111111211222121212111221111211122122111122222122121222111221111111111111111111111111111111", "positions_angstrom": [[10.648, 8.532, 13.197], [7.562, 5.936, 12.663], [4.964, 9.01, 12.824], [1.648, 9.165, 5.859], [3.771, 7.743, 5.481], [7.476, 1.032, 6.122], [4.288, 1.969, 12.832], [8.667, 5.42, 8.536], [6.806, 4.519, 12.356], [3.498, 0.638, 12.46], [1.312, 7.55, 12.754], [5.131, 8.196, 6.268], [1.139, 6.712, 10.477], [7.151, 5.95, 8.416], [3.136, 3.356, 7.425], [7.697, 3.314, 12.966], [9.757, 3.975, 6.513], [4.55, 4.763, 20.061], [4.71, 3.02, 7.397], [4.769, 2.61, 11.454], [1.557, 4.312, 9.614], [0.182, 9.459, 6.475], [2.316, 7.725, 6.178], [6.136, 0.165, 8.145], [9.752, 8.157, 6.138], [8.655, 4.036, 7.702], [6.038, 0.501, 6.585], [2.702, 9.022, 11.43], [9.465, 2.635, 5.708], [0.478, 5.265, 10.4], [4.958, 1.707, 6.459], [1.26, 6.576, 5.758], [10.224, 6.617, 6.323], [4.066, 9.797, 11.73], [5.517, 1.643, 13.831], [5.872, 2.847, 10.324], [4.077, 5.139, 15.351], [5.891, 5.716, 7.427], [1.317, 1.88, 8.726], [0.708, 3.971, 7.23], [6.464, 0.118, 9.744], [2.364, 7.377, 11.401], [0.189, 0.71, 8.885], [9.818, 6.382, 7.894], [8.577, 0.875, 12.374], [0.458, 9.828, 8.051], [9.933, 0.17, 5.76], [6.888, 1.611, 10.259], [9.016, 1.282, 6.476], [9.436, 5.143, 14.337], [6.062, 6.858, 6.253], [10.26, 0.534, 10.402], [9.345, 1.273, 8.096], [4.539, 5.926, 8.318], [3.57, 7.243, 10.176], [2.402, 7.455, 7.788], [9.79, 9.1, 11.945], [9.585, 5.311, 5.585], [5.366, 8.747, 14.348], [0.336, 4.65, 11.929], [4.741, 8.423, 7.839], [10.169, 2.627, 13.667], [9.06, 10.324, 11.229], [5.104, 2.772, 8.941], [8.65, 2.084, 13.412], [5.697, 9.625, 5.762], [1.774, 3.389, 8.295], [0.659, 9.63, 14.279], [5.662, 4.224, 6.827], [5.094, 10.137, 10.499], [3.788, 7.325, 8.595], [7.808, 9.824, 10.282], [4.972, 4.303, 24.83], [8.472, 9.555, 24.848], [6.721, 1.638, 23.733], [8.472, 0.523, 23.455], [6.781, 7.09, 21.594], [5.268, 10.085, 15.302], [6.723, 8.261, 25.217], [4.973, 3.05, 23.245], [8.475, 8.305, 23.262], [6.512, 0.618, 17.155], [5.02, 7.263, 19.732], [6.719, 5.45, 25.262], [6.718, 0.204, 25.269], [0.964, 1.024, 16.624], [6.717, 4.359, 21.325], [1.128, 9.556, 16.192], [4.893, 8.691, 21.113], [3.192, 6.229, 19.735], [3.284, 3.077, 13.484], [4.972, 0.522, 23.448], [4.684, 9.953, 17.412], [6.693, 5.825, 19.927], [4.971, 9.557, 24.845], [1.471, 0.524, 23.448], [1.471, 4.304, 24.835], [10.216, 5.803, 20.102], [4.974, 8.302, 23.261], [5.064, 3.105, 21.044], [8.47, 4.302, 24.833], [8.583, 9.84, 19.626], [3.222, 0.207, 25.266], [8.646, 1.733, 19.709], [8.488, 4.66, 19.643], [10.183, 4.29, 21.454], [3.223, 6.893, 23.742], [10.218, 3.011, 25.208], [0.82, 10.348, 19.557], [3.159, 7.166, 21.576], [6.808, 0.658, 19.864], [1.5, 8.691, 21.148], [10.225, 8.263, 25.218], [8.367, 8.41, 21.144], [10.342, 1.765, 21.504], [2.891, 9.29, 16.902], [8.472, 5.778, 23.45], [10.221, 1.641, 23.737], [5.564, 2.131, 19.442], [10.223, 6.894, 23.743], [3.223, 5.451, 25.263], [3.168, 9.693, 21.156], [6.79, 1.813, 21.612], [10.176, 7.162, 21.608], [3.219, 2.322, 21.56], [3.223, 3.011, 25.2], [1.467, 3.051, 23.251], [10.223, 0.206, 25.27], [3.222, 1.64, 23.731], [8.471, 3.051, 23.248], [10.205, 8.865, 17.5], [10.221, 5.451, 25.263], [1.473, 5.776, 23.449], [10.518, 5.702, 18.029], [1.472, 8.301, 23.261], [8.452, 3.246, 21.09], [1.472, 9.558, 24.844], [6.722, 6.893, 23.741], [6.72, 3.009, 25.202], [1.428, 3.126, 21.123], [1.679, 4.827, 14.239], [1.731, 4.882, 20.205], [4.973, 5.776, 23.444], [3.222, 8.263, 25.215], [9.931, 0.342, 20.285], [2.118, 2.114, 17.512], [6.696, 9.674, 21.332], [1.414, 7.421, 19.601], [5.065, 6.484, 16.703], [8.089, 1.511, 14.859], [6.6, 5.933, 15.199], [6.623, 4.223, 10.766], [8.453, 7.1, 19.605], [5.203, 9.909, 19.304], [8.626, 6.848, 16.209], [3.583, 4.914, 13.705], [9.395, 5.188, 9.977], [6.374, 1.437, 15.535], [7.914, 6.722, 14.331], [5.62, 8.098, 17.191], [10.67, 4.337, 13.6], [1.552, 2.37, 19.191], [10.092, 9.701, 21.614], [3.559, 6.342, 17.619], [5.35, 4.661, 13.075], [0.943, 7.308, 15.881], [2.14, 3.613, 16.752], [4.565, 7.518, 14.978], [9.457, 7.661, 13.92], [10.166, 7.118, 17.041], [3.732, 1.353, 17.339], [6.977, 8.308, 14.226], [5.975, 2.968, 16.055], [6.148, 5.596, 17.787], [3.201, 6.147, 12.434]]}, "run_times": ["melt and quench of 2 cells with the learned potential PET-MAD, 64 runs (175 atoms): 3,344 to 6,126 s each on 4 vCPUs (AMD EPYC, Intel Xeon).", "r²SCAN relaxation, 128 runs (175 atoms): 108 to 1,922 s each on 16 vCPUs (AMD EPYC, Intel Xeon).", "HSE06 single point, 3 runs (175 atoms): 608 to 1,364 s each on 16 vCPUs (AMD EPYC, Intel Xeon)."]}